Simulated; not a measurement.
{"formula": "C", "space_group": "Fd-3m", "property": "a dopant's or impurity's charge states, levels and formation energy", "of": {"defect": "interstitial Ti"}, "series": ["Guests between the atoms in C (Fd-3m)", "Ti between the atoms in different crystals"], "results": {"r²SCAN": {"method": {"name": "r²SCAN supercell at one k-point, searched from several starting structures in PBEsol, corrected for its size, and set against HSE06's band edges, with the energies of the states that are stable or nearly so from a larger supercell of 280 atoms", "program": "VASP 6.6.1 for the supercells and the alignment of the band edges, and our DFT code for the host's permittivities, gap in HSE06 and competing phases, with our own scripts for the search, the relaxations and the size correction", "known_error": "As it's run here, against 10 measured levels of interstitials (all in Si or Ge), this method was 0.08 eV off on average, or 7% of the gap (18% at worst), where guessing mid-gap is 27% off. Any that it didn't find in the gap (2) count as at its edge. That passed our mark. The tests of the method as it's run here weren't blind: the calculation, and our rules for which values count, were refined after results on those cases had been seen, though nothing was fitted to them. Formation energies were checked only for 8 interstitial 3d metals in Si, and were 0.43 eV (16%) from measured ones on average, and mostly too low.", "formation_energies": "They are VASP's, all lowered by 0.39 eV, which is our DFT code's difference from it on single points at a charge of 0, each with its own elements. That is because VASP's PAW files here are lighter. The codes' difference can change with the guest's valence and bonds, so at another charge most of that shift may not apply."}, "values": {"host_band_gap_in_HSE06_eV": 5.3, "stable_charges": [2, 1, 0, -1, -2], "transition_levels": [{"charges": "+2/+1", "above_valence_band_eV": 0.58, "below_conduction_band_eV": 4.71}, {"charges": "+1/0", "above_valence_band_eV": 1.17, "below_conduction_band_eV": 4.13}, {"charges": "0/-1", "above_valence_band_eV": 3.97, "below_conduction_band_eV": 1.33}, {"charges": "-1/-2", "above_valence_band_eV": 4.22, "below_conduction_band_eV": 1.08}], "formation_energy_with_fermi_level_at_valence_band_top_eV": {"+2": 17.44, "+1": 18.02, "0": 19.19, "-1": 23.16, "-2": 27.38}, "formation_energy_with_fermi_level_in_mid_gap_eV": 19.19, "growth_for_these_energies": {"favours_the_defect": "most", "chemical_potentials_from_elements_at_0_K_eV": {"Ti": -2.09}, "in_equilibrium_with": ["solid TiC from the Materials Project"]}, "unpaired_electrons": {"+2": 0, "+1": 1, "0": 0, "-1": 1, "-2": 0}}, "bader_charges": {"method": "Bader's partition of r²SCAN's density in our DFT code, on VASP's structures and spins, in units of e. They are usually much smaller than formal charges.", "by_the_cell's_charge": {"+2": {"guest": 1.5, "nearest_neighbours": [{"element": "C", "count": 9, "mean_charge": -0.21, "in_the_perfect_crystal": 0.0}]}, "+1": {"guest": 1.44, "nearest_neighbours": [{"element": "C", "count": 10, "mean_charge": -0.19, "in_the_perfect_crystal": 0.0}]}, "0": {"guest": 1.41, "nearest_neighbours": [{"element": "C", "count": 10, "mean_charge": -0.19, "in_the_perfect_crystal": 0.0}]}, "−1": {"guest": 1.39, "nearest_neighbours": [{"element": "C", "count": 10, "mean_charge": -0.18, "in_the_perfect_crystal": 0.0}]}, "−2": {"guest": 1.36, "nearest_neighbours": [{"element": "C", "count": 10, "mean_charge": -0.18, "in_the_perfect_crystal": 0.0}]}}}, "second_code": {"method": "Our DFT code repeated the stable states in r²SCAN as single points on VASP's structures and spins, with its own PAW files and its own energies of the elements. It then searched each for a lower electronic state, with the spin free and the atoms held. The structures, the band edges, any change in a larger supercell and any hydrogen-like estimate are taken from the first calculation, so those aren't checked.", "levels_above_valence_band": {"(+2/+1)": {"VASP_eV": 0.58, "dft_eV": 0.6, "difference_as_percent_of_the_gap": 0.4}, "(+1/0)": {"VASP_eV": 1.17, "dft_eV": 1.18, "difference_as_percent_of_the_gap": 0.2}, "(0/−1)": {"VASP_eV": 3.97, "dft_eV": 3.99, "difference_as_percent_of_the_gap": 0.5}, "(−1/−2)": {"VASP_eV": 4.22, "dft_eV": 4.21, "difference_as_percent_of_the_gap": -0.1}}, "formation_energy_from_the_elements_in_mid_gap": {"VASP_eV": 17.5, "dft_eV": 17.1, "difference_as_percent": -2.2}, "search_by_charge": {"+2": "It found no state more than 0.05 eV lower.", "+1": "It found no state more than 0.05 eV lower.", "0": "It found no state more than 0.05 eV lower.", "−1": "It found no state more than 0.05 eV lower.", "−2": "It found no state more than 0.05 eV lower."}}, "g0w0": {"method": "Our DFT code ran G₀W₀ from r²SCAN, without spin–orbit coupling, on the host's own cell, with a k-mesh of 6×6×6, and on the defect's closed shells, with the supercell's 128 sites and one k-point. A closed shell's quasiparticle gives the level with the atoms held, and our own code corrects that for the cell's size, taking its charge as a point. VASP's energy of the relaxation that follows is added where an electron leaves, and subtracted where one arrives. A level that takes several electrons at once is the mean of its steps. These levels weren't converged in the cell's size or checked against measurements, and a d or f level can depend strongly on the functional from which G₀W₀ starts.", "host's_gap_eV": 5.78, "levels": {"(+2/+1)": {"r²SCAN's_level_as_percent_of_HSE06's_gap": 11, "G₀W₀'s_level_above_its_valence_band_eV": 0.77, "as_percent_of_its_gap": 13, "steps": [{"from_charge": 2, "to_charge": 1, "G₀W₀'s_level_with_the_atoms_held_eV": 2.25, "r²SCAN's_relaxation_energy_eV": 1.33, "change_in_a_larger_supercell_eV": -0.15}]}, "(+1/0)": {"r²SCAN's_level_as_percent_of_HSE06's_gap": 22, "G₀W₀'s_level_above_its_valence_band_eV": 1.47, "as_percent_of_its_gap": 25, "steps": [{"from_charge": 0, "to_charge": 1, "G₀W₀'s_level_with_the_atoms_held_eV": 1.27, "r²SCAN's_relaxation_energy_eV": 0.33, "change_in_a_larger_supercell_eV": -0.13}]}, "(0/−1)": {"r²SCAN's_level_as_percent_of_HSE06's_gap": 75, "G₀W₀'s_level_above_its_valence_band_eV": 4.24, "as_percent_of_its_gap": 73, "steps": [{"from_charge": 0, "to_charge": -1, "G₀W₀'s_level_with_the_atoms_held_eV": 4.39, "r²SCAN's_relaxation_energy_eV": 0.34, "change_in_a_larger_supercell_eV": 0.18}]}, "(−1/−2)": {"r²SCAN's_level_as_percent_of_HSE06's_gap": 80, "G₀W₀'s_level_above_its_valence_band_eV": 4.57, "as_percent_of_its_gap": 79, "steps": [{"from_charge": -2, "to_charge": -1, "G₀W₀'s_level_with_the_atoms_held_eV": 4.31, "r²SCAN's_relaxation_energy_eV": 0.31, "change_in_a_larger_supercell_eV": -0.05}]}}}}, "HSE06": {"method": {"name": "HSE06 supercell at one k-point, with the atoms relaxed from where r²SCAN left them after a search in PBEsol, and corrected for its size, with r²SCAN's changes of energy in a larger supercell of 280 atoms", "program": "Our DFT code, after the semilocal runs in VASP 6.6.1, with our own scripts for the search, the relaxations and the size correction", "known_error": "As it's run here, against 9 measured levels of interstitials (all in Si or Ge), this method was 0.13 eV off on average, or 12% of the gap (28% at worst), where guessing mid-gap is 26% off. Any that it didn't find in the gap (2) count as at its edge. That missed our pass mark, since it lacked over a fifth of the levels. It gave no value for 1 more. The tests of the method as it's run here weren't blind: the calculation, and our rules for which values count, were refined after results on those cases had been seen, though nothing was fitted to them."}, "values": {"host_band_gap_eV": 5.3, "stable_charges": [2, 1, 0, -1, -2], "transition_levels": [{"charges": "+2/+1", "above_valence_band_eV": 0.62, "below_conduction_band_eV": 4.68}, {"charges": "+1/0", "above_valence_band_eV": 1.08, "below_conduction_band_eV": 4.22}, {"charges": "0/-1", "above_valence_band_eV": 3.99, "below_conduction_band_eV": 1.31}, {"charges": "-1/-2", "above_valence_band_eV": 4.21, "below_conduction_band_eV": 1.09}]}}, "DD-RSH-CAM": {"method": {"name": "DD-RSH-CAM supercell at one k-point, with the atoms relaxed from where r²SCAN left them after a search in PBEsol, and corrected for its size, with r²SCAN's changes of energy in a larger supercell of 280 atoms", "program": "Our DFT code, after the semilocal runs in VASP 6.6.1, with our own scripts for the search, the relaxations and the size correction", "known_error": "As it's run here, against 9 measured levels of interstitials (all in Si or Ge), this method was 0.23 eV off on average, or 20% of the gap (54% at worst), and mostly too high, where guessing mid-gap is 26% off. Any that it didn't find in the gap (2) count as at its edge. That missed our pass mark, since it lacked over a fifth of the levels. It gave no value for 1 more. The tests of the method as it's run here weren't blind: the calculation, and our rules for which values count, were refined after results on those cases had been seen, though nothing was fitted to them."}, "values": {"host_band_gap_eV": 5.56, "stable_charges": [2, 1, 0, -1, -2], "transition_levels": [{"charges": "+2/+1", "above_valence_band_eV": 0.82, "below_conduction_band_eV": 4.73}, {"charges": "+1/0", "above_valence_band_eV": 1.28, "below_conduction_band_eV": 4.28}, {"charges": "0/-1", "above_valence_band_eV": 4.15, "below_conduction_band_eV": 1.41}, {"charges": "-1/-2", "above_valence_band_eV": 4.37, "below_conduction_band_eV": 1.19}]}}}, "agreement": "The functionals r²SCAN, HSE06 and DD-RSH-CAM agree that this defect can turn positive (a donor level) or negative (an acceptor level), and that it is stable at a charge of +2, +1, 0, −1 and −2. A level counts here however deep it is, and needn't dope the crystal. Of the levels that can be compared, (+2/+1) differs most: r²SCAN, HSE06 and DD-RSH-CAM put it 11%, 12% and 15% of the way up their gaps, and differ by 4% of the gap. These results aren't independent: the hybrids start from r²SCAN's structures and spins, or from each other's, and try no other charge, and r²SCAN takes HSE06's band edges.", "formation_energy_from_the_elements_in_mid_gap": {"about": "The guest comes from its element at 0 K, and any atom that it replaces returns to its own, so no compound limits their chemical potentials. The Fermi level is in the middle of HSE06's gap, and each method has its own lowest charge there. The elements have r²SCAN's structures and magnetic orders in each method, but for weak moments and moves worth under 0.05 eV, and any change that r²SCAN found in a larger supercell is added in each. Unless it's noted otherwise, the r²SCAN and rev-vdW-DF2 values are VASP's, shifted by our DFT code's difference from it on single points in r²SCAN. The HSE06 value comes from the same code and supercells as its levels, with no dispersion forces. The rev-vdW-DF2 value comes from single points in VASP on r²SCAN's structures and spins, at each charge within 0.5 eV of the lowest in r²SCAN. HSE06's and rev-vdW-DF2's formation energies haven't been checked against measurements. HSE06's value rests on elemental Ti, and a hybrid is poorly suited to a metal with partly filled d bands. The shift of VASP's values is 0.39 eV downwards.", "r²SCAN": {"program": "VASP, shifted towards our DFT code", "charge": 0, "energy_eV": 17.1}, "HSE06": {"program": "our DFT code", "charge": 0, "energy_eV": 16.97, "by_charge_with_fermi_level_at_valence_band_top_eV": {"+2": 15.28, "+1": 15.9, "0": 16.97, "−1": 20.96, "−2": 25.17}}, "rev-vdW-DF2": {"program": "VASP, shifted towards our DFT code", "charge": 0, "energy_eV": 16.59}, "agreement": {"on_the_sign": "they agree", "spread_eV": 0.51, "spread_as_percent_of_the_mean_size": 3}}, "explaining_quantities": {"about": "These are for the first supercell, and the charges that came out stable, except those whose energy is only an estimate. Each functional relaxes from the last one's structure, and stops once it's predicted to gain under 8 meV more (16 in r²SCAN, after its first step), so distances may be a few hundredths of an Å off its own minimum, or still the last one's. One k-point can split bonds that should be equal, by as much as 6% for a soft centre in a narrow gap, and so a splitting of that size doesn't show a real distortion. A guest's move off its site may be false too. Orbitals are Kohn–Sham ones at the supercell's one k-point, which misses the band edges, and count from that functional's own valence-band top with no correction for the cell's charge, so they aren't transition levels. The nearest atoms needn't all be bonded.", "host_band_edges_on_r²SCAN's_structure_with_the_mean_potentials_aligned": {"r²SCAN": {"valence_band_top_eV": 0.0, "conduction_band_bottom_eV": 4.33}, "HSE06": {"valence_band_top_eV": -0.6, "conduction_band_bottom_eV": 4.7}}, "host_static_permittivity_in_r²SCAN_principal_values": [5.8, 5.8, 5.8], "r²SCAN": {"moments_and_shares": "within VASP's atomic spheres", "by_charge": {"+2": {"nearest_atoms_Å": {"C": [1.73, 1.74, 1.75, 1.92, 1.93, 1.99, 2.0, 2.01, 2.01]}, "largest_move_of_a_host_atom_Å": 0.47, "the_cell's_moment_μB": 0, "highest_filled_orbital": {"eV": -0.31, "percent_on_the_guest": 12}, "lowest_empty_orbital": {"eV": 2.22, "percent_on_the_guest": 61}}, "+1": {"nearest_atoms_Å": {"C": [1.78, 1.79, 1.81, 1.84, 1.89, 1.89, 1.96, 2.0, 2.07, 2.07]}, "largest_move_of_a_host_atom_Å": 0.4, "the_cell's_moment_μB": 1, "moment_on_the_guest_μB": 0.25, "highest_filled_orbital": {"eV": 0.61, "percent_on_the_guest": 32}, "lowest_empty_orbital": {"eV": 1.24, "percent_on_the_guest": 34}}, "0": {"nearest_atoms_Å": {"C": [1.8, 1.8, 1.81, 1.82, 1.9, 1.9, 1.9, 2.06, 2.06, 2.06]}, "largest_move_of_a_host_atom_Å": 0.43, "the_cell's_moment_μB": 0, "highest_filled_orbital": {"eV": 0.86, "percent_on_the_guest": 33}, "lowest_empty_orbital": {"eV": 3.08, "percent_on_the_guest": 16}}, "-1": {"nearest_atoms_Å": {"C": [1.81, 1.81, 1.84, 1.85, 1.9, 1.92, 1.98, 2.02, 2.05, 2.09]}, "largest_move_of_a_host_atom_Å": 0.5, "the_cell's_moment_μB": 1, "moment_on_the_guest_μB": 0.27, "highest_filled_orbital": {"eV": 2.11, "percent_on_the_guest": 36}, "lowest_empty_orbital": {"eV": 2.82, "percent_on_the_guest": 36}}, "-2": {"nearest_atoms_Å": {"C": [1.8, 1.83, 1.84, 1.84, 1.94, 1.95, 1.97, 2.04, 2.05, 2.05]}, "largest_move_of_a_host_atom_Å": 0.48, "the_cell's_moment_μB": 0, "highest_filled_orbital": {"eV": 2.56, "percent_on_the_guest": 34}, "lowest_empty_orbital": {"eV": 4.57, "percent_on_the_guest": 10}}}}, "HSE06": {"moments_and_shares": "Hirshfeld's and Voronoi's, in our DFT code", "by_charge": {"+2": {"nearest_atoms_Å": {"C": [1.72, 1.73, 1.74, 1.92, 1.93, 1.99, 1.99, 2.0, 2.01]}, "largest_move_of_a_host_atom_Å": 0.46, "the_cell's_moment_μB": 0, "highest_filled_orbital": {"eV": -0.32, "percent_on_the_guest": 7}, "lowest_empty_orbital": {"eV": 3.16, "percent_on_the_guest": 36}}, "+1": {"nearest_atoms_Å": {"C": [1.77, 1.78, 1.8, 1.83, 1.88, 1.89, 1.96, 1.99, 2.05, 2.06]}, "largest_move_of_a_host_atom_Å": 0.39, "the_cell's_moment_μB": 1, "moment_on_the_guest_μB": 0.23, "highest_filled_orbital": {"eV": 0.79, "percent_on_the_guest": 20}, "lowest_empty_orbital": {"eV": 2.14, "percent_on_the_guest": 18}}, "0": {"nearest_atoms_Å": {"C": [1.79, 1.8, 1.8, 1.82, 1.9, 1.9, 1.9, 2.05, 2.05, 2.05]}, "largest_move_of_a_host_atom_Å": 0.42, "the_cell's_moment_μB": 0, "highest_filled_orbital": {"eV": 0.99, "percent_on_the_guest": 18}, "lowest_empty_orbital": {"eV": 3.88, "percent_on_the_guest": 8}}, "-1": {"nearest_atoms_Å": {"C": [1.81, 1.81, 1.83, 1.84, 1.9, 1.93, 1.98, 2.02, 2.03, 2.07]}, "largest_move_of_a_host_atom_Å": 0.5, "the_cell's_moment_μB": 1, "moment_on_the_guest_μB": 0.24, "highest_filled_orbital": {"eV": 2.27, "percent_on_the_guest": 21}, "lowest_empty_orbital": {"eV": 3.74, "percent_on_the_guest": 19}}, "-2": {"nearest_atoms_Å": {"C": [1.79, 1.82, 1.84, 1.84, 1.94, 1.95, 1.97, 2.03, 2.04, 2.04]}, "largest_move_of_a_host_atom_Å": 0.49, "the_cell's_moment_μB": 0, "highest_filled_orbital": {"eV": 2.73, "percent_on_the_guest": 19}, "lowest_empty_orbital": {"eV": 5.53, "percent_on_the_guest": 4}}}}, "DD-RSH-CAM": {"moments_and_shares": "Hirshfeld's and Voronoi's, in our DFT code", "by_charge": {"+2": {"nearest_atoms_Å": {"C": [1.72, 1.73, 1.74, 1.91, 1.92, 1.99, 1.99, 2.0, 2.01]}, "largest_move_of_a_host_atom_Å": 0.46, "the_cell's_moment_μB": 0, "highest_filled_orbital": {"eV": -0.3, "percent_on_the_guest": 8}, "lowest_empty_orbital": {"eV": 3.56, "percent_on_the_guest": 35}}, "+1": {"nearest_atoms_Å": {"C": [1.77, 1.78, 1.8, 1.83, 1.88, 1.89, 1.96, 1.99, 2.05, 2.06]}, "largest_move_of_a_host_atom_Å": 0.39, "the_cell's_moment_μB": 1, "moment_on_the_guest_μB": 0.23, "highest_filled_orbital": {"eV": 0.79, "percent_on_the_guest": 20}, "lowest_empty_orbital": {"eV": 2.53, "percent_on_the_guest": 17}}, "0": {"nearest_atoms_Å": {"C": [1.79, 1.79, 1.8, 1.82, 1.9, 1.9, 1.9, 2.05, 2.05, 2.05]}, "largest_move_of_a_host_atom_Å": 0.42, "the_cell's_moment_μB": 0, "highest_filled_orbital": {"eV": 1.0, "percent_on_the_guest": 17}, "lowest_empty_orbital": {"eV": 4.26, "percent_on_the_guest": 7}}, "-1": {"nearest_atoms_Å": {"C": [1.8, 1.81, 1.82, 1.84, 1.91, 1.93, 1.98, 2.02, 2.03, 2.07]}, "largest_move_of_a_host_atom_Å": 0.5, "the_cell's_moment_μB": 1, "moment_on_the_guest_μB": 0.24, "highest_filled_orbital": {"eV": 2.24, "percent_on_the_guest": 21}, "lowest_empty_orbital": {"eV": 4.1, "percent_on_the_guest": 18}}, "-2": {"nearest_atoms_Å": {"C": [1.79, 1.82, 1.84, 1.84, 1.94, 1.95, 1.97, 2.03, 2.03, 2.04]}, "largest_move_of_a_host_atom_Å": 0.48, "the_cell's_moment_μB": 0, "highest_filled_orbital": {"eV": 2.7, "percent_on_the_guest": 18}, "lowest_empty_orbital": {"eV": 5.87, "percent_on_the_guest": 4}}}}}, "structure": {"host": {"relaxed_in": "r²SCAN", "relaxed_by": "our DFT code", "origin_choice": 2, "cell": {"a": 3.56}, "sites": [["C", "8a", 0.125, 0.125, 0.125]], "starting_structure": "a measured one from the Crystallography Open Database"}, "defect_in_r²SCAN": {"supercell_vectors_Å": [[7.119, -7.119, 0.0], [7.119, 0.0, 7.119], [0.0, -7.119, 7.119]], "the_16_nearest_atoms_from_the_guest_by_charge_Å": {"+2": [["C", 1.2, -1.19, 0.35], ["C", -0.04, 0.04, 1.74], ["C", -1.2, 1.21, 0.39], ["C", -0.92, -0.9, -1.43], ["C", 0.91, 0.93, -1.42], ["C", 0.09, -1.93, -0.47], ["C", 1.94, -0.07, -0.47], ["C", -1.95, 0.12, -0.46], ["C", -0.1, 1.96, -0.46], ["C", -0.01, 0.02, -2.3], ["C", -0.93, -0.88, 2.33], ["C", 0.89, 0.94, 2.33], ["C", -1.77, -1.74, 1.33], ["C", 1.75, 1.78, 1.33], ["C", -0.88, -2.68, 0.45], ["C", 2.68, 0.89, 0.45]], "+1": [["C", 1.12, 1.23, -0.63], ["C", 1.12, -0.65, 1.23], ["C", -1.13, -1.0, -1.0], ["C", -0.8, 1.17, 1.18], ["C", -0.21, -0.07, -1.87], ["C", -0.21, -1.88, -0.05], ["C", -1.96, -0.02, -0.01], ["C", 1.98, 0.21, 0.22], ["C", 0.08, 2.06, 0.19], ["C", 0.08, 0.18, 2.07], ["C", 0.85, -0.81, -2.59], ["C", 0.85, -2.59, -0.8], ["C", 2.69, -0.76, -0.75], ["C", 1.75, -1.65, -1.64], ["C", -0.94, 0.98, -2.59], ["C", -0.94, -2.59, 0.99]], "0": [["C", 0.64, -1.19, -1.19], ["C", -1.19, 0.65, -1.19], ["C", -1.19, -1.19, 0.65], ["C", 1.05, 1.05, 1.05], ["C", 1.89, 0.12, 0.12], ["C", 0.12, 0.12, 1.89], ["C", 0.12, 1.89, 0.12], ["C", -0.19, -0.18, -2.04], ["C", -0.19, -2.04, -0.18], ["C", -2.05, -0.18, -0.18], ["C", 2.62, -0.94, 0.84], ["C", 2.62, 0.85, -0.94], ["C", 0.84, 2.62, -0.94], ["C", 0.84, -0.94, 2.62], ["C", -0.94, 0.84, 2.62], ["C", -0.94, 2.62, 0.85]], "-1": [["C", -0.77, -1.1, -1.21], ["C", 1.22, -0.63, 1.18], ["C", 1.15, 1.23, -0.74], ["C", -1.02, 1.24, 0.92], ["C", -0.04, -1.88, -0.25], ["C", -1.88, 0.36, 0.15], ["C", -0.04, -0.09, -1.98], ["C", 0.28, 0.11, 2.0], ["C", 2.03, 0.23, 0.12], ["C", 0.12, 2.09, 0.04], ["C", -0.81, -2.54, 0.85], ["C", -2.6, -0.69, 0.93], ["C", -1.65, -1.6, 1.77], ["C", -0.75, -0.74, 2.71], ["C", 1.01, -2.59, -0.92], ["C", -0.82, 0.99, -2.67]], "-2": [["C", -1.09, 1.08, 0.93], ["C", 1.18, 1.21, -0.71], ["C", -0.76, -1.17, -1.19], ["C", 1.22, -0.71, 1.18], ["C", -1.92, 0.24, 0.15], ["C", -0.01, -1.93, -0.23], ["C", -0.02, -0.2, -1.96], ["C", 0.31, 0.0, 2.01], ["C", 2.04, 0.14, 0.12], ["C", 0.22, 2.04, 0.01], ["C", -0.79, -2.62, 0.85], ["C", -2.61, -0.8, 0.93], ["C", -0.79, 0.89, -2.65], ["C", -2.62, 0.98, -0.87], ["C", -0.73, -0.83, 2.72], ["C", -1.64, -1.69, 1.78]]}}}, "notes": {"on all the methods": ["Charges from +4 to −4 were calculated, in a supercell of 128 atoms whose images lie 10.1 Å apart. There, at one mean-value k-point, away from Γ, VASP relaxed 152 defect structures with PBEsol, and then, with r²SCAN, the best at each charge that the defect held. A relaxation stops, often at its first step in the second functional, once it is predicted to gain under 4 meV more in the first or 8 meV in the second (16 after its first step), and that gain is counted. One that runs out of steps may have up to 50 meV left. The size correction (after Kumagai and Oba) uses a static permittivity of 5.8. Of the structures in PBEsol, 120 began from random places, at charges of +2, +1, 0, −1 and −2. An earlier best structure at each such charge was also relaxed further in PBEsol, towards a tolerance of 0.2 meV. Where PBEsol left other forms near the best there, the lowest few were relaxed in r²SCAN too. Last, one in PBEsol began from the best structure of a nearby charge. That stage, with its finds carried to nearby charges, lowered the first supercell's own state by 0.59 eV at +2, 0.15 eV at +1 and 0.09 eV at 0.", "Only its likeliest places and some random ones were calculated, so a lower one may have been missed.", "A guest that takes a host atom's site, and leaves that atom between the others, can count as this defect too, but the search often misses such forms. The values aren't compared with those of the two as separate defects, which may cost less.", "At a charge of +1, 0 and −1 the larger supercell changed the energy by far more than is usual, so the two cells may have relaxed to different structures, and the energies and levels there are less sure.", "Only the nearest neighbours are listed, so longer bonds may be left out.", "Every value leaves out spin–orbit coupling, which in r²SCAN hardly changes the host's gap.", "The host was relaxed with its symmetry kept. On a coarser k-mesh that both codes took, VASP's gap with the supercell's PAW files differs from our DFT code's in HSE06 by −0.018 eV (−0.3%), and in DD-RSH-CAM by −0.009 eV (−0.2%).", "DD-RSH-CAM's share of exact exchange comes from the electronic permittivity in r²SCAN, and wasn't made self-consistent. Fitted to the screening in the random-phase approximation on r²SCAN's bands, its inverse range is 1.68 Å⁻¹.", "The search can still miss a lower structure. In 91 settled defects of a random sample, twelve further random starting structures at each charge that they held lowered the least energy at some Fermi level by over 0.1 eV in 11, in r²SCAN's first supercell. The median of those falls was 0.4 eV (17% of the gap), and the largest 1.9 eV. Counting unstable charges too, 27 of 424 states fell by over 0.1 eV. This record's search had one more round than was tested there, and how often that still misses a structure wasn't measured.", "At a charge of +1 and 0, the search's last stage replaced its earlier state, for a gain of under 0.5 eV. That earlier state could still be the lower in a larger supercell or a hybrid.", "To scale any error here, 0.1 eV is 1.9% of this crystal's gap in HSE06. The tests and other runs of ours that the methods' notes cite mostly used earlier builds of the programs."], "on r²SCAN": ["Aligned by the mean electrostatic potential, HSE06's valence-band top lies 0.60 eV below r²SCAN's, and its conduction-band bottom 0.38 eV above r²SCAN's, whose gap is 4.33 eV with the supercell's settings. Unless it is said below, a deep level stays put while those edges move, so its depth changes by that edge's shift.", "With r²SCAN, VASP also relaxed the states that are stable or nearly so in a larger supercell, of 280 atoms whose images lie 12.8 Å apart, and corrected them likewise. That changed their energies by −0.42 eV at +2, −0.57 eV at +1, −0.69 eV at 0, −0.51 eV at −1 and −0.56 eV at −2. The results include those changes, while the structures and the relaxation that follows a capture are the first cell's. Any other charge takes the change of the nearest one that was repeated. Counting from the valence-band top, the first cell alone gave (+2/+1) at 0.73 eV; (+1/0) at 1.30 eV; (0/−1) at 3.78 eV; (−1/−2) at 4.26 eV. A still larger cell might move (+2/+1), (+1/0), (0/−1) and the formation energy by up to as much again, either way.", "At a charge of +2, it has 9 C at 1.73 to 2.01 Å. At a charge of +1, with one unpaired electron and 47% of the atoms' spin on one Ti and one C, it has 10 C at 1.78 to 2.07 Å. At a charge of 0, it has 10 C at 1.80 to 2.06 Å. At a charge of −1, with one unpaired electron and 51% of the atoms' spin on one Ti and one C, it has 10 C at 1.81 to 2.09 Å. At a charge of −2, it has 10 C at 1.80 to 2.05 Å.", "From its element at 0 K, whatever else that would form, it costs 2.09 eV less.", "At a charge of −1 the defect can capture a hole from the valence-band top, which frees 3.97 eV. Its luminescence isn't settled, since in one parabola the forces would account for under half of the relaxation within the cell (as where a bond forms or breaks, or more rarely where one k-point sets the two states' unlike orientations apart in energy). The atoms then move, by 3.1 amu^½ Å in mass-weighted distance. Any error in HSE06's gap passes into these energies.", "Where Ti has a partly filled d or f shell, its levels are less sure, since r²SCAN misplaces such a shell.", "These numbers aren't settled, and are only for information. With the Fermi level at the valence-band top, the formation energy came out at 41.44 eV at a charge of −4.", "With the Fermi level at the valence-band top, the formation energy is 20.16 eV at a charge of +4, 18.57 eV at +3 and 33.91 eV at −3. By these runs those charges are never stable, and in a larger cell the defect may not keep them.", "The size correction reaches 1.8 eV in the first supercell, so the energy at a charge of +2 is less sure. The level (+2/+1) lies inside r²SCAN's own valence band, and would leave the gap if it moved with that edge to HSE06's. HSE06 often makes so wide a gap too narrow, by a few tenths of an eV or, in the widest, by over 2 eV, so levels may lie further from one edge or both than is given, and one just inside the true gap may be missed. The edges' error also passes into the formation energies of charged states, and of those with a shallow or localised carrier.", "The chemical potentials rest on energies at 0 K in r²SCAN, by our DFT code, of the elements, the host and any competing phases, each relaxed within its symmetry and searched for lower magnetic states in small cells. Those phases were picked from lists of known and predicted crystals by earlier calculations and learned potentials' estimates, so one may have been missed. Unmeasured cells that seem to be only the host with a little of the guest weren't counted."], "on HSE06": ["Our DFT code then relaxed the perfect cell and nine of the defect's structures in HSE06, on the same lattice. The perfect cell's atoms hardly moved. The valence-band top is the perfect cell's highest level, moved by HSE06's step from its k-point to the true top, and the gap of 5.3 eV is HSE06's by our DFT code.", "At each structure's end our DFT code searched for a lower electronic state, with the net spin free. The atoms were held in that search, so it can miss a state that is lower only once they have moved. For the states that count it found none more than 0.03 eV lower.", "With r²SCAN, VASP also relaxed the states that are stable or nearly so in a larger supercell, of 280 atoms whose images lie 12.8 Å apart, and corrected them likewise. That changed their energies by −0.42 eV at +2, −0.57 eV at +1, −0.69 eV at 0, −0.51 eV at −1 and −0.56 eV at −2. HSE06 wasn't run in that cell, and its energies at those charges are given the same changes. A still larger cell might move a level by up to as much again, either way. Any other charge takes the change of the nearest one that was repeated.", "As the Fermi level rises through the gap, the defect's charge goes from +2 to +1, then 0, then −1, then −2. (+2/+1) lies 0.62 eV above the valence-band top and 4.68 eV below the conduction-band bottom. (+1/0) lies 1.08 eV above the valence-band top and 4.22 eV below the conduction-band bottom. (0/−1) lies 3.99 eV above the valence-band top and 1.31 eV below the conduction-band bottom. (−1/−2) lies 4.21 eV above the valence-band top and 1.09 eV below the conduction-band bottom.", "Counting from the valence-band top, the study from r²SCAN's energies, in the same gap, has (+2/+1) at 0.58 eV; (+1/0) at 1.17 eV; (0/−1) at 3.97 eV; (−1/−2) at 4.22 eV.", "At a charge of +2, it has 9 C at 1.72 to 2.01 Å. At a charge of +1, with one unpaired electron and 35% of the atoms' spin on one Ti and one C, it has 10 C at 1.77 to 2.06 Å. At a charge of 0, it has 10 C at 1.79 to 2.05 Å. At a charge of −1, with one unpaired electron and 54% of the atoms' spin on one Ti and two C, it has 10 C at 1.81 to 2.07 Å. At a charge of −2, it has 10 C at 1.79 to 2.04 Å.", "The defect's own relaxation in HSE06 gained 0.02 eV at +4, 0.02 eV at +3, 0.02 eV at +2, 0.02 eV at +1, 0.02 eV at 0, 0.02 eV at −1, 0.02 eV at −2, 0.01 eV at −3 and 0.03 eV at −4.", "At a charge of −1 the defect can capture a hole from the valence-band top, which frees 3.99 eV. Its luminescence isn't settled, since in one parabola the forces would account for under half of the relaxation within the cell (as where a bond forms or breaks, or more rarely where one k-point sets the two states' unlike orientations apart in energy). The atoms then move, by 3.1 amu^½ Å in mass-weighted distance. Any error in HSE06's gap passes into these energies.", "Where Ti has a partly filled d or f shell, its levels are less sure, since its starting structures and spins come from semilocal functionals, and a hybrid too can misplace such a shell.", "The charge −1 is stable by only 0.11 eV, which is within this method's error, so it may not be stable at all. HSE06 often makes so wide a gap too narrow, by a few tenths of an eV or, in the widest, by over 2 eV, so levels may lie further from one edge or both than is given, and one just inside the true gap may be missed."], "on DD-RSH-CAM": ["Our DFT code then relaxed the perfect cell and nine of the defect's structures in DD-RSH-CAM, on the same lattice. The perfect cell's atoms hardly moved. The valence-band top is the perfect cell's highest level, moved by DD-RSH-CAM's step from its k-point to the true top, and the gap of 5.6 eV is DD-RSH-CAM's by our DFT code. DD-RSH-CAM's share of exact exchange falls from 100% at short range to 17% at long range, which is the inverse of the crystal's electronic permittivity, and is half way between at 0.3 Å.", "At each structure's end our DFT code searched for a lower electronic state, with the net spin free. The atoms were held in that search, so it can miss a state that is lower only once they have moved. For the states that count it found none more than 0.03 eV lower.", "With r²SCAN, VASP also relaxed the states that are stable or nearly so in a larger supercell, of 280 atoms whose images lie 12.8 Å apart, and corrected them likewise. That changed their energies by −0.42 eV at +2, −0.57 eV at +1, −0.69 eV at 0, −0.51 eV at −1 and −0.56 eV at −2. DD-RSH-CAM wasn't run in that cell, and its energies at those charges are given the same changes. A still larger cell might move a level by up to as much again, either way. Any other charge takes the change of the nearest one that was repeated.", "As the Fermi level rises through the gap, the defect's charge goes from +2 to +1, then 0, then −1, then −2. (+2/+1) lies 0.82 eV above the valence-band top and 4.73 eV below the conduction-band bottom. (+1/0) lies 1.28 eV above the valence-band top and 4.28 eV below the conduction-band bottom. (0/−1) lies 4.15 eV above the valence-band top and 1.41 eV below the conduction-band bottom. (−1/−2) lies 4.37 eV above the valence-band top and 1.19 eV below the conduction-band bottom.", "Counting from the valence-band top, the study from r²SCAN's energies, in HSE06's gap of 5.3 eV, has (+2/+1) at 0.58 eV; (+1/0) at 1.17 eV; (0/−1) at 3.97 eV; (−1/−2) at 4.22 eV. That puts (+2/+1) 4.71 eV, (+1/0) 4.13 eV, (0/−1) 1.33 eV and (−1/−2) 1.08 eV below HSE06's conduction-band bottom.", "At a charge of +2, it has 9 C at 1.72 to 2.01 Å. At a charge of +1, with one unpaired electron and 36% of the atoms' spin on one Ti and one C, it has 10 C at 1.77 to 2.06 Å. At a charge of 0, it has 10 C at 1.79 to 2.05 Å. At a charge of −1, with one unpaired electron and 55% of the atoms' spin on one Ti and two C, it has 10 C at 1.80 to 2.07 Å. At a charge of −2, it has 10 C at 1.79 to 2.04 Å.", "The defect's own relaxation in DD-RSH-CAM gained 0.02 eV at +4, 0.02 eV at +3, 0.02 eV at +2, 0.02 eV at +1, 0.02 eV at 0, 0.02 eV at −1, 0.01 eV at −2, 0.01 eV at −3 and 0.02 eV at −4.", "At a charge of −1 the defect can capture a hole from the valence-band top, which frees 4.15 eV. Its luminescence isn't settled, since in one parabola the forces would account for under half of the relaxation within the cell (as where a bond forms or breaks, or more rarely where one k-point sets the two states' unlike orientations apart in energy). The atoms then move, by 3.1 amu^½ Å in mass-weighted distance. Any error in DD-RSH-CAM's gap passes into these energies.", "Where Ti has a partly filled d or f shell, its levels are less sure, since its starting structures and spins come from semilocal functionals, and a hybrid too can misplace such a shell.", "The charge −1 is stable by only 0.11 eV, which is within this method's error, so it may not be stable at all."]}, "run_times": ["HSE06 single point, with a search for lower states, in our DFT code (128 atoms): 159 s on 8 vCPUs (AMD EPYC).", "HSE06 relaxation, with a search for lower states, in our DFT code, 2 runs (128 to 129 atoms): 114 to 263 s each on 8 vCPUs (AMD EPYC).", "HSE06 band edges of the host in our DFT code (2 atoms): 4 s on 16 vCPUs (AMD EPYC).", "HSE06 relaxation, with a search for lower states, in our DFT code, 9 runs (129 atoms): 12 to 27 s each on one H200.", "DD-RSH-CAM single point, with a search for lower states, in our DFT code (128 atoms): 202 s on 8 vCPUs (AMD EPYC).", "DD-RSH-CAM relaxation, with a search for lower states, in our DFT code, 2 runs (128 to 129 atoms): 118 to 443 s each on 8 vCPUs (AMD EPYC, Intel Xeon).", "DD-RSH-CAM band edges of the host in our DFT code (2 atoms): 6 s on 16 vCPUs (AMD EPYC).", "DD-RSH-CAM relaxation, with a search for lower states, in our DFT code, 9 runs (129 atoms): 21 to 32 s each on one H200.", "HSE06 single point, with a search for lower states, in our DFT code (129 atoms): 8 s on one H200.", "DD-RSH-CAM single point, with a search for lower states, in our DFT code (129 atoms): 11 s on one H200.", "HSE06 single point of a reference in our DFT code (2 atoms): 27 s on 8 vCPUs (AMD EPYC).", "r²SCAN single point, with a search for lower states, in our DFT code, 6 runs (128 to 129 atoms): 28 to 87 s each on 8 vCPUs (AMD EPYC, Intel Xeon).", "r²SCAN single point of a reference in our DFT code (2 atoms): 8 s on 8 vCPUs (AMD EPYC).", "G₀W₀ of the host in our DFT code (2 atoms): 8 s on 16 vCPUs (AMD EPYC).", "G₀W₀ of a doped supercell in our DFT code, 3 runs (129 atoms): 36 to 42 s each on 16 vCPUs (AMD EPYC)."]}